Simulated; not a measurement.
{"formula": "Bi6WO12", "space_group": "R-3", "property": "point defect", "of": {"defect": "O vacancy", "site": ["O", "18f", 0.0398, 0.2012, 0.3869]}, "method": {"name": "DD-RSH-CAM supercell at one k-point, with the atoms held where r²SCAN+rVV10 left them after a search in PBEsol, and corrected for its size", "program": "VASP 6.6.1, with our DFT code for the band gap and the permittivities, and pydefect 0.10.1 for the correction", "known_error": "Seven anion vacancies' levels were 0.2 eV from measured ones on average."}, "notes": ["Charges from +2 to −2 were calculated, in a supercell of 76 atoms whose images lie 10.4 Å apart. There, at one mean-value k-point, away from Γ, VASP relaxed 14 defect structures with PBEsol, and then, with r²SCAN+rVV10, the best at each charge that the defect held. A relaxation stops, often at its first step in the second functional, once it is predicted to gain under 4 meV more in the first or 8 meV in the second, and that gain is counted. One that runs out of steps may have up to 50 meV left. The size correction (after Kumagai and Oba) uses a static permittivity of 37 to 82 by axis. Of two sites it is on the one that is lowest at a charge of +2, by 0.11 eV in PBEsol. Its other charges were started only there, and on another site its levels may differ.", "The remaining notes are on the crystal's structure and ground state.", "Without spin–orbit coupling, a wide gap in r²SCAN+rVV10 of an oxide of Bi is typically within about 10% of the measured edge of absorption.", "With spin–orbit coupling a gap in r²SCAN+rVV10 is usually too narrow, so it needn't be nearer the real one than the gap without."], "caution": "Some of these results are doubtful; see the notes after them.", "values": {"host_band_gap_eV": 3.84, "stable_charges": null, "transition_levels": [{"charges": "+2/0", "above_valence_band_eV": 2.4, "below_conduction_band_eV": 1.44}, {"charges": "0/-2", "above_valence_band_eV": null, "below_conduction_band_eV": null}]}, "structure": {"cell": {"a": 10.357, "c": 9.315}, "sites": [["Bi", "18f", 0.0474, 0.2407, 0.6582], ["W", "3a", 0, 0, 0], ["O", "18f", 0.0423, 0.1704, 0.8835], ["O", "18f", 0.0398, 0.2012, 0.3869]], "relaxed_in": "r²SCAN+rVV10", "starting_structure": "a calculated one from the Alexandria database"}, "ground_state": {"method": "r²SCAN+rVV10", "program": "our DFT code", "energy_above_hull_meV_per_atom": 16, "magnetic_order": "none"}, "notes_on_the_results": {"notes": ["VASP then ran DD-RSH-CAM on five of the defect's structures and on the perfect cell, with the atoms held. Those are the states that were stable in r²SCAN or might become so, and the hybrid hasn't tested any other charge. The valence-band top is the perfect cell's highest level, moved by r²SCAN's step from its k-point to the true top, and the gap of 3.8 eV is DD-RSH-CAM's by our DFT code. These values leave out spin–orbit coupling, which narrows the ground state's gap by 0.53 eV. DD-RSH-CAM's share of exact exchange falls from 100% at short range to 16% at long range, which is the inverse of the crystal's electronic permittivity, and is half way between at 0.4 Å. Where a band edge is made of d levels whose shell isn't full, DD-RSH-CAM's gap can be far too wide: by 1 to 3 eV in the monoxides from MnO to NiO (Liu et al., 2020, J. Phys.: Condens. Matter 32, 015502). In our tests it is 0.7 eV too wide in TiO₂, whose shell is empty, and in LiCoO₂, whose cobalt has no moment, it is 6.5 eV where HSE06 gives 4.2.", "The study in r²SCAN has these doubts. At a charge of −2, but for the move of the conduction-band bottom to HSE06's, electrons are bound hardly more deeply than in the perfect crystal, if at all, and may lie on the host. So that charge isn't counted. Whether a charge more negative than 0 is stable isn't known, since that turns on an energy that this method can't give. The hybrid ran only on its structures, so a level beside a charge of −2 isn't settled here either.", "As the Fermi level rises through the gap, the defect's charge seems to go from +2 to 0, then −2. (+2/0) lies 2.40 eV above the valence-band top and 1.44 eV below the conduction-band bottom. It takes more than one electron at once (negative U), and there the charge +1 lies 0.48 eV higher. (0/−2) isn't settled, and came out 3.10 eV above the valence-band top and 0.74 eV below the conduction-band bottom. It takes more than one electron at once (negative U), and there the charge −1 lies 0.24 eV higher.", "Counting from the valence-band top, the study from r²SCAN+rVV10's energies, in HSE06's gap of 3.3 eV, has (+2/0) at 2.05 eV; (0/−2) at 2.66 eV. That puts (+2/0) 1.28 eV and (0/−2) 0.66 eV below HSE06's conduction-band bottom. Not all of that study's levels are settled.", "At a charge of +2, its 3 nearest Bi (at first 2.16 to 2.56 Å away) move by 0.1 to 0.3 Å outwards. At a charge of 0, its 3 nearest Bi (at first 2.16 to 2.56 Å away) move by up to 0.2 Å outwards and 0.3 Å inwards. At a charge of −2, its 3 nearest Bi (at first 2.16 to 2.56 Å away) move by up to 0.1 Å outwards and 0.6 Å inwards.", "At a charge of +2, DD-RSH-CAM leaves a force of 0.9 eV/Å, net of any in the perfect cell, on an atom, so that state might gain up to some tenths of an eV by relaxing."]}, "run_times": {"this_property": ["Our DFT code, r²SCAN DFPT permittivity and Born charges with their ground state (19 atoms, 4×4×4 k-mesh, further k-points of its own for the field's response): 32 s on 16 vCPUs (AMD EPYC).", "Our DFT code, RPA@r²SCAN dielectric matrix at one q-point with its ground state (19 atoms, 4 k-points, 1,203 empty bands, 150 eV screening cutoff): 26 s on 16 vCPUs (AMD EPYC).", "Our DFT code, DD-RSH-CAM single point (19 atoms, 54 k-points): 69 s on 16 vCPUs (AMD EPYC).", "Our DFT code, DD-RSH-CAM's screened stand-in single point with band energies (19 atoms, 54 k-points, bands at 5 k-points): 2.7 min on 16 vCPUs (AMD EPYC).", "Our DFT code, r²SCAN single point, 2 runs (19 atoms): 6 s (54 k-points) and 16 s (162 k-points) on 4 vCPUs (Intel Xeon 6975P-C).", "Our DFT code, r²SCAN single point with band energies, 3 runs (19 atoms): from 12 s (54 k-points, bands at 40 k-points) to 15 s (54 k-points, bands at 47 k-points) on 4 vCPUs, summing to 39 s.", "Our DFT code, HSE06 single point with band energies (19 atoms, 54 k-points, bands at 3 k-points): 2.0 min on 16 vCPUs (AMD EPYC).", "Our DFT code, r²SCAN DFPT Γ-point phonons, permittivity and Born charges with their ground state (19 atoms, 4×4×4 k-mesh, further k-points of its own for the field's response): 67 s on 16 vCPUs (AMD EPYC).", "pydefect, finite-size charge corrections, 19 runs: 2 to 3 s each on 4 vCPUs, summing to 48 s.", "Its runs, timed or not, include those on the perfect crystal, and the semilocal search for the defect's structures."]}}